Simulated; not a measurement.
{"series": "Reduction of Pt(IV) with n × chloride, at a net charge of −2, to Pt(II), with a proton for each electron", "what_changes": "the number of ligands, n", "about": "These values are gathered from the members' own records, and the series may have further members that aren't given here. A pair of members is compared in the methods that have both. The methods disagree on it if two put it in opposite orders, each by more than any stated margin, and it's otherwise too close to tell if one is within that margin. Signs are counted likewise. A percentage is null where the mean size is within the margin. Agreement between methods doesn't show that they're right.", "quantities": [{"quantity": "standard potential against the hydrogen electrode, in V, with 12 outer waters", "methods_and_checks": ["Single points in def2-TZVPD and SMD water, with any CCSD(T) in a local approximation (DLPNO) and near its basis limit, on B3LYP-D4's structures and vibrations of the lowest forms that a learned potential proposed, at 25 °C. Any CCSD(T) has ωB97M-V's outer waters. All methods share their arrangements, which scatter by about 6 kJ/mol a solute, so small differences between members may be chance. Against 76 potentials that were measured, or follow from measured constants, ωB97M-V's values with 12 outer waters were 0.20 V off on average (34% of their mean size), with a mean error of +0.12. The other methods' average misses were: PBE0-D3(BJ) 0.19, r²SCAN-D4 0.31, CCSD(T) 0.08 (on 12). Between like-charged cases that differ only in the ion or the ligand, the 104 changes were off by 35% of their measured mean size, and 96% of the 83 of 0.2 V or more had the right sign. Within one oxidation state, the 46 changes were off by 14% of their measured mean size, and 100% of the 35 of 0.2 V or more had the right sign. The check of ωB97M-V, whose marks were 0.3 V, 50% and 85%, was passed."], "members": [{"member": "n = 1", "note": "[PtCl(OH)₅]²⁻ + 2 H⁺ + 2 e⁻ ⇌ [PtCl(OH)₃]²⁻ + 2 H₂O.", "ωB97M-V": 0.9, "PBE0-D3(BJ)": 0.89, "r²SCAN-D4": 0.62, "CCSD(T)": 0.87}, {"member": "n = 2", "note": "[PtCl₂(OH)₄]²⁻ + 2 H⁺ + 2 e⁻ ⇌ [PtCl₂(OH)₂]²⁻ + 2 H₂O.", "ωB97M-V": 1.01, "PBE0-D3(BJ)": 1.03, "r²SCAN-D4": 0.73, "CCSD(T)": 0.97}, {"member": "n = 3", "note": "[PtCl₃(OH)₃]²⁻ + 2 H⁺ + 2 e⁻ ⇌ [PtCl₃(OH)]²⁻ + 2 H₂O.", "ωB97M-V": 1.08, "PBE0-D3(BJ)": 1.1, "r²SCAN-D4": 0.8, "CCSD(T)": 1.04}], "agreement": {"margin": 0.05, "all methods": {"on_each_member's_sign": {"agree": 3, "disagree": 0}, "on_each_pair's_order": {"agree": 3, "disagree": 0}}, "PBE0-D3(BJ) against ωB97M-V": {"on_each_member's_sign": {"agree": 3, "disagree": 0}, "on_each_pair's_order": {"agree": 3, "disagree": 0}, "mean_difference": 0.01, "mean_absolute_difference_as_percent_of_the_mean_size": 1.7, "mean_absolute_difference_in_changes_between_members_as_percent_of_their_mean_size": 16.7}, "r²SCAN-D4 against ωB97M-V": {"on_each_member's_sign": {"agree": 3, "disagree": 0}, "on_each_pair's_order": {"agree": 3, "disagree": 0}, "mean_difference": -0.28, "mean_absolute_difference_as_percent_of_the_mean_size": 28.1, "mean_absolute_difference_in_changes_between_members_as_percent_of_their_mean_size": 0.0}, "CCSD(T) against ωB97M-V": {"on_each_member's_sign": {"agree": 3, "disagree": 0}, "on_each_pair's_order": {"agree": 3, "disagree": 0}, "mean_difference": -0.0367, "mean_absolute_difference_as_percent_of_the_mean_size": 3.7, "mean_absolute_difference_in_changes_between_members_as_percent_of_their_mean_size": 5.6}}}, {"quantity": "standard potential against the hydrogen electrode, in V, with no outer waters", "methods_and_checks": ["Single points in def2-TZVPD and SMD water, with any CCSD(T) in a local approximation (DLPNO) and near its basis limit, on B3LYP-D4's structures and vibrations of the lowest forms that a learned potential proposed, at 25 °C. Each species' form was chosen by ωB97M-V, allowing for outer waters, and so needn't be its lowest without them, or in another method. Against 76 potentials that were measured, or follow from measured constants, ωB97M-V's values with no outer waters were 0.47 V off on average (83% of their mean size), with a mean error of +0.43. The other methods' average misses were: PBE0-D3(BJ) 0.36, r²SCAN-D4 0.27, LC-ωPBE-D3(BJ) 0.44, CCSD(T) 0.29 (on 12). Between like-charged cases that differ only in the ion or the ligand, the 104 changes were off by 29% of their measured mean size, and 99% of the 83 of 0.2 V or more had the right sign. Within one oxidation state, the 46 changes were off by 18% of their measured mean size, and 100% of the 35 of 0.2 V or more had the right sign. The check of ωB97M-V, whose marks were 0.3 V, 50% and 85%, was missed."], "members": [{"member": "n = 1", "note": "[PtCl(OH)₅]²⁻ + 2 H⁺ + 2 e⁻ ⇌ [PtCl(OH)₃]²⁻ + 2 H₂O.", "ωB97M-V": 0.95, "PBE0-D3(BJ)": 0.91, "r²SCAN-D4": 0.65, "LC-ωPBE-D3(BJ)": 0.93, "CCSD(T)": 0.92}, {"member": "n = 2", "note": "[PtCl₂(OH)₄]²⁻ + 2 H⁺ + 2 e⁻ ⇌ [PtCl₂(OH)₂]²⁻ + 2 H₂O.", "ωB97M-V": 1.07, "PBE0-D3(BJ)": 1.03, "r²SCAN-D4": 0.76, "LC-ωPBE-D3(BJ)": 1.06, "CCSD(T)": 1.03}, {"member": "n = 3", "note": "[PtCl₃(OH)₃]²⁻ + 2 H⁺ + 2 e⁻ ⇌ [PtCl₃(OH)]²⁻ + 2 H₂O.", "ωB97M-V": 1.16, "PBE0-D3(BJ)": 1.12, "r²SCAN-D4": 0.84, "LC-ωPBE-D3(BJ)": 1.15, "CCSD(T)": 1.12}], "agreement": {"margin": 0.05, "all methods": {"on_each_member's_sign": {"agree": 3, "disagree": 0}, "on_each_pair's_order": {"agree": 3, "disagree": 0}}, "PBE0-D3(BJ) against ωB97M-V": {"on_each_member's_sign": {"agree": 3, "disagree": 0}, "on_each_pair's_order": {"agree": 3, "disagree": 0}, "mean_difference": -0.04, "mean_absolute_difference_as_percent_of_the_mean_size": 3.8, "mean_absolute_difference_in_changes_between_members_as_percent_of_their_mean_size": 0.0}, "r²SCAN-D4 against ωB97M-V": {"on_each_member's_sign": {"agree": 3, "disagree": 0}, "on_each_pair's_order": {"agree": 3, "disagree": 0}, "mean_difference": -0.31, "mean_absolute_difference_as_percent_of_the_mean_size": 29.2, "mean_absolute_difference_in_changes_between_members_as_percent_of_their_mean_size": 9.5}, "LC-ωPBE-D3(BJ) against ωB97M-V": {"on_each_member's_sign": {"agree": 3, "disagree": 0}, "on_each_pair's_order": {"agree": 3, "disagree": 0}, "mean_difference": -0.0133, "mean_absolute_difference_as_percent_of_the_mean_size": 1.3, "mean_absolute_difference_in_changes_between_members_as_percent_of_their_mean_size": 4.8}, "CCSD(T) against ωB97M-V": {"on_each_member's_sign": {"agree": 3, "disagree": 0}, "on_each_pair's_order": {"agree": 3, "disagree": 0}, "mean_difference": -0.0367, "mean_absolute_difference_as_percent_of_the_mean_size": 3.5, "mean_absolute_difference_in_changes_between_members_as_percent_of_their_mean_size": 4.8}}}]}